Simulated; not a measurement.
{"property": "adsorption energy", "adsorbate": "Ru(C6H6)(chd)", "adsorbate_name": "(benzene)(1,3-cyclohexadiene)ruthenium", "adsorbate_formula": "C12H14Ru", "surface": "bare β-Mo₂N(001)", "series": ["Adsorption of compounds of Ru on bare β-Mo₂N(001), changing the ligands"], "definition": "The energy of the slab with one adsorbate, less those of the relaxed clean slab and the free adsorbate, so that a negative one means binding. It has no zero-point, thermal or spin–orbit term.", "method": "Plane-wave PAW DFT, with a dipole correction and Gaussian smearing of 0.2 eV, extrapolated to none. r²SCAN+rVV10 relaxed the slabs at a cutoff of 570 eV with a shifted 2×2 mesh, and their energies are single points with a Γ-centred 3×3 mesh. rev-vdW-DF2 and vdW-DF2 each relaxed the lowest structure and its references again, with no search of its own (so a looser form may be lower in it) and with the slab scaled to its own lattice, at 510 eV (570 for vdW-DF2). The free adsorbate is in a box, at Γ with 0.01 eV of smearing, relaxed from a conformer that the learned potential OrbMol chose. The DFT code's cutoffs are the middle of a smooth edge, and its single points have its search for lower electronic states. The slab's runs have no spin, though r²SCAN+rVV10 would lower the clean one's free energy at this smearing by 0.04 eV by making it magnetic, which is probably an artefact.", "slab": "The slab was cut from the bulk crystal, with 4 atomic layers. The lowest 2 are held at the bulk's places. The best arrangements from annealing with the learned potential PET-MAD-S were at most 0.01 eV lower in DFT. Its cell has 64 Mo and 32 N, and one adsorbate on one side, which is 0.69 per nm².", "search": "The learned potential PET-MAD with D3 and another learned potential proposed poses from 240 starts and 48 further moves. DFT took a few steps in 14 trials, and went on to relax 4. The search was for the whole molecule, and didn't look for its reactions, whose products may lie much lower. A further search with PET-MAD, from 80 more starts, let the molecule's ligands slip on its metal, and DFT's trials include its best whole poses. Starts were put in contact, so a barrier may lie between the gas and a structure here.", "known_errors": "Against 5 measured energies of small molecules on RuO₂, IrO₂ and TiN, r²SCAN+rVV10 failed our check. It missed them by 0.47 eV on average (41% of their mean), mostly binding too strongly. The other methods' errors in the energies were 31% in rev-vdW-DF2, 17% in vdW-DF2 and 36% in RPBE. None of those adsorbates had Ru. Against the RPA on its own structures, on Cu, Ru, Mo and TiN, r²SCAN+rVV10 bound molecules more strongly by 0.42 eV on average (44%, in 38 cases), and atoms and radicals by 0.45 eV (12%, in 17). rev-vdW-DF2 did so by 21% and 13%. In 70 random cases, two searches that were at least as thorough as this one differed by over 0.05 eV in five (by up to 1.2 eV, or about 50%), and in a sixth only one of them found a minimum with the molecule whole. So a lower structure is missed in a few per cent or more. In 25 cases, 1.3 to 2 times the area moved the energy by 0.02 eV on average (1%), and 0.19 at most. On ten metallic faces two more held layers moved CO's and O's energies by 0.06 eV on average (2%), and by 0.13 at most.", "notes": ["A ligand has slipped or loosened, so that 5 of the molecule's 10 Ru–C bonds are still near a normal length.", "The energies here count from a higher, metastable form."], "doubts": ["Some of these results are doubtful; see the notes after them."], "adsorption_energy_eV": {"r²SCAN+rVV10": -3.61, "rev-vdW-DF2": -3.18, "vdW-DF2": -2.05}, "agreement": "The 3 functionals agree on the sign. They span 1.56 eV, or 43% of r²SCAN+rVV10's value.", "in_r²SCAN+rVV10": {"geometry": {"about": "A bond here is a distance within 0.4 Å of the sum of two covalent radii, or 0.3 Å with H.", "binding": "Its Ru is bonded to 2 Mo and 1 N of the surface; 3 of its C are each bonded to 1 Mo of the surface; 2 of its C are each bonded to 2 Mo of the surface; 3 of its H are each bonded to 1 Mo of the surface. Within the adsorbate 5 Ru–C bonds opened.", "bonds_to_the_surface": {"adsorbate Ru (which had bonds to 10 C) to surface Mo (which had 3 N among its neighbours)": {"ang": [2.52], "bond_index_ICOBI": [0.71]}, "adsorbate Ru (which had bonds to 10 C) to surface Mo (which had 2 N among its neighbours)": {"ang": [2.55], "bond_index_ICOBI": [0.58]}, "adsorbate Ru (which had bonds to 10 C) to surface N (which had bonds to 5 Mo)": {"ang": [2.11], "bond_index_ICOBI": [0.34]}, "adsorbate C (which had bonds to 2 C, 1 H and 1 Ru) to surface Mo (which had 3 N among its neighbours)": {"ang": [2.25, 2.25, 2.29, 2.35], "bond_index_ICOBI": [0.63, 0.39, 0.42, 0.32]}, "adsorbate C (which had bonds to 2 C, 1 H and 1 Ru) to surface Mo (which had 2 N among its neighbours)": {"ang": [2.28, 2.35, 2.44], "bond_index_ICOBI": [0.45, 0.31, 0.23]}, "adsorbate H (which had bonds to 1 C) to surface Mo (which had 3 N among its neighbours)": {"ang": [2.07], "bond_index_ICOBI": [0.1]}, "adsorbate H (which had bonds to 1 C) to surface Mo (which had 2 N among its neighbours)": {"ang": [2.09, 2.11], "bond_index_ICOBI": [0.06, 0.08]}}, "height_of_its_lowest_C_over_the_outermost_Mo_and_N_ang": 1.61, "its_most_changed_bonds_free_and_adsorbed_ang": {"Ru–C": [[2.211, 4.15], [2.242, 4.094], [2.24, 3.375], [2.158, 3.258]], "C–C": [[1.433, 1.508], [1.418, 1.471], [1.412, 1.453], [1.419, 1.456]], "C–H": [[1.082, 1.143], [1.083, 1.133], [1.093, 1.115], [1.088, 1.103]]}, "largest_move_in_the_slab_but_for_H_ang": {"Mo": 0.26}, "shortest_distance_to_its_periodic_images_ang": 2.61}, "parts_of_the_energy_eV": {"straining_the_slab": 1.19, "straining_the_adsorbate": 6.72, "between_its_periodic_images_without_the_slab": -0.03, "joining_the_two_in_those_shapes": -11.49}, "rVV10's_term_within_the_whole_eV": -1.29, "bader_charges_e": {"net_on_the_adsorbate's_atoms": -1.38, "at_its_closest_bonds_before_and_after": {"adsorbate Ru (which had bonds to 10 C)": [0.68, 0.29], "surface N (which had bonds to 5 Mo)": [-1.52, -1.5], "adsorbate C (which had bonds to 2 C, 1 H and 1 Ru)": [-0.11, -0.26], "surface Mo (which had 3 N among its neighbours)": [0.94, 0.96]}}, "dipole_of_the_free_adsorbate_debye": 1.5, "work_function_clean_and_covered_eV": [3.79, 3.41], "d_band_centre_of_the_clean_site_from_the_fermi_level_eV": {"Mo": -0.35}, "other_relaxed_structures": [{"binding": "Its Ru is bonded to 4 Mo of the surface; 2 of its C are each bonded to 2 Mo of the surface; 3 of its C are each bonded to 1 Mo of the surface; 2 of its H are each bonded to 1 Mo of the surface. Within the adsorbate 5 Ru–C bonds opened.", "closest_bonds": ["adsorbate Ru (which had bonds to 10 C) to surface Mo (which had 3 N among its neighbours), 2.68 Å", "adsorbate Ru (which had bonds to 10 C) to surface Mo (which had 2 N among its neighbours), 2.70 Å"], "energy_from_the_same_zero_eV": -3.07}, {"binding": "It is split into C12H13Ru (bonded to the surface's Mo) and H (bonded to the surface's Mo). Within the adsorbate 2 Ru–C and 1 C–H bonds opened.", "energy_from_the_same_zero_eV": -2.32}], "structure": {"about": "In Å, from the slab's nearest atom, with z along the outward normal.", "cell_ang": [[12.014, 0.0, 0.0], [0.0, 12.014, 0.0], [0.0, 0.0, 27.0]], "adsorbate": ["Ru 1.48 -5.41 1.89", "C 2.24 -1.33 1.77", "C 2.98 -2.42 2.38", "C 2.26 -3.44 3.10", "C 0.86 -3.51 3.07", "C 0.10 -2.54 2.30", "C 0.77 -1.38 1.74", "H 2.69 -0.31 1.97", "H 4.00 -2.23 2.70", "H 2.82 -4.00 3.84", "H 0.33 -4.06 3.84", "H -0.94 -2.43 2.58", "H 0.24 -0.41 2.02", "C 1.62 -9.09 3.01", "C 0.31 -8.32 2.90", "C 0.49 -6.85 3.24", "C 1.79 -6.44 3.66", "C 2.82 -6.94 2.79", "C 2.77 -8.37 2.31", "H 1.85 -9.15 4.09", "H 1.50 -10.11 2.66", "H -0.19 -8.47 1.92", "H -0.43 -8.76 3.59", "H -0.37 -6.40 3.73", "H 1.97 -5.80 4.52", "H 3.82 -6.54 2.93", "H 3.72 -8.85 2.60"], "nearest_atoms_of_the_slab": ["Mo 0.00 0.00 0.00", "Mo -0.02 -8.92 -0.12", "Mo 2.93 0.11 -0.08", "N 1.52 -4.29 0.10", "Mo 2.99 -8.72 0.10", "Mo 3.02 -2.64 0.11", "Mo 0.03 -2.81 0.03", "N -1.59 -7.42 0.28", "N 1.49 -10.35 0.16", "Mo -0.09 -6.05 0.04", "Mo 3.02 -5.85 -0.09", "N -1.66 -1.35 0.24", "N 4.66 -1.29 0.27", "N 4.56 -7.35 0.25", "Mo -3.08 -2.90 -0.02", "Mo -3.02 -8.91 -0.03", "Mo 6.02 -2.87 -0.11", "Mo 6.01 -8.87 -0.11", "Mo 1.51 -1.36 -1.82", "Mo 5.97 -5.82 -0.04"]}}, "as_the_other_functionals_relaxed_it": {"rev-vdW-DF2": {"lattice_longer_by_percent": 0.3, "bond_from_its_Ru_to_Mo_ang": 2.55}, "vdW-DF2": {"lattice_longer_by_percent": 2.9, "binding": "Its Ru is bonded to 2 Mo and 1 N of the surface; 3 of its C are each bonded to 1 Mo of the surface; 2 of its C are each bonded to 2 Mo of the surface. Within the adsorbate 5 Ru–C bonds opened.", "bond_from_its_Ru_to_Mo_ang": 2.49}}, "orbital_levels_from_the_vacuum_eV": {"about": "An empty level within 1.2 eV of the vacuum is left out.", "r²SCAN+rVV10": {"free_adsorbate": {"highest_filled": -4.54}}}, "notes_on_the_results": {"doubts": ["It counts as whole, but has 5 Ru–C bonds stretched by over 18%, and so has gone part of the way to a reaction."]}, "runs_below": "They are those on the slab with its adsorbate, and any that ran out of memory. The references' had like inputs, and are left out with their warnings. The first steps were stopped after six on purpose, which the DFT code can call a failure.", "run_times": ["relaxations with a learned potential, and not DFT (123 atoms): 40 s on one shared H100.", "search for poses with the learned potential PET-MAD-S 1.6.0 and D3, 2 runs (123 atoms): 1,477 to 1,593 s each on 16 vCPUs (AMD EPYC).", "r²SCAN+rVV10 first steps from several poses in the DFT code, 4 runs (123 atoms): 665 to 5,185 s each on 8 vCPUs (AMD EPYC, Intel Xeon).", "r²SCAN+rVV10 relaxation, 5 runs (123 atoms): 430 to 2,136 s each on 8 vCPUs (AMD EPYC, Intel Xeon).", "r²SCAN+rVV10 single point, 3 runs (123 atoms): 282 to 740 s each on 16 vCPUs (AMD EPYC, Intel Xeon).", "rev-vdW-DF2 relaxation (123 atoms): 333 s on 8 vCPUs (AMD EPYC).", "rev-vdW-DF2 single point (123 atoms): 354 s on 16 vCPUs (Intel Xeon).", "vdW-DF2 relaxation (123 atoms): 784 s on 8 vCPUs (Intel Xeon).", "vdW-DF2 single point (123 atoms): 224 s on 16 vCPUs (Intel Xeon)."]}